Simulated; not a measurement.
{"formula": "Ra2Cu2AmNbO8", "space_group": "P4/mmm", "property": "magnetic ground state among collinear orders", "method": {"name": "r²SCAN+U (U = 3 eV on Cu)", "program": "dft", "known_error": "It can choose the wrong order, or give one to a crystal that really has none, and on three antiferromagnets of divalent Cu in our tests, r²SCAN with a U made the strongest coupling 1.3 to 1.9 times the measured one."}, "notes": ["The moments are spins alone, and a site's is that within a sphere whose radius is about 0.4 of its atom's shortest bond.", "The values with spin–orbit coupling rest on a further run, with no atom moved and the spins started along c. All the others leave it out.", "Nearly all the compounds of Am and Ra from which the hull is built are copies of like elements' compounds, so a missing competing phase is likelier than usual.", "A partly filled 5f shell has several states in r²SCAN, and a calculation can end in one that is up to 0.1 eV per atom above the lowest, with another gap and another ranking of the magnetic orders. In our tests against measurement, r²SCAN bound trivalent americium too weakly, by about 0.8 eV for each Am atom, and tetravalent by 0.4. So it can make americium divalent where it really isn't.", "The moments on americium are the spins alone, without the orbital moment. In trivalent americium, the usual kind, the orbital moment cancels the spin, so americium may really have no moment.", "r²SCAN puts the filled 5f levels of americium too high and the empty ones too low, which can close a gap."], "caution": "Some of these results are doubtful; see the notes after them.", "values": {"magnetic_order": "antiferromagnetic", "kind_of_order_is_decided_in_this_method": true, "net_moment_μB_per_formula_unit": 0.0, "site_moments_μB": {"Cu": [0.52, -0.52], "Am": [5.42, -5.42]}, "with_spin_orbit": {"sizes_of_spin_moments_μB": {"Cu": 0.48, "Am": 5.17}}, "without_it_on_the_same_k_points": {"sizes_of_spin_moments_μB": {"Cu": 0.53, "Am": 5.42}}, "list_of_orders": [{"order": "the ground state's order (spins opposed in none of the Cu–Cu pairs at 3.18 Å, half of the Am–Cu pairs at 3.24 Å, all of the Cu–Cu pairs at 3.99 Å and none at 9.04 Å)", "energy_meV_per_magnetic_atom": -48}, {"order": "spins opposed in all of the Cu–Cu pairs at 3.18 Å, half of the Am–Cu pairs at 3.24 Å, all of the Cu–Cu pairs at 3.99 Å and none at 9.04 Å", "energy_meV_per_magnetic_atom": -47}, {"order": "spins opposed in none of the Cu–Cu pairs at 3.18 Å, half of the Am–Cu pairs at 3.24 Å, half of the Cu–Cu pairs at 3.99 Å and all at 9.04 Å", "energy_meV_per_magnetic_atom": -29}, {"order": "Am opposed to Cu (spins opposed in none of the Cu–Cu pairs at 3.18 Å, all of the Am–Cu pairs at 3.24 Å, none of the Cu–Cu pairs at 3.99 Å and none at 9.04 Å)", "energy_meV_per_magnetic_atom": 0}]}, "structure": {"cell": {"a": 3.984, "c": 12.239}, "sites": [["Ra", "2g", 0, 0, 0.3042], ["Cu", "2h", 0.5, 0.5, 0.1323], ["Am", "1a", 0, 0, 0], ["Nb", "1d", 0.5, 0.5, 0.5], ["O", "2e", 0, 0.5, 0.5], ["O", "2h", 0.5, 0.5, 0.3396], ["O", "4i", 0, 0.5, 0.1189]], "relaxed_in": "r²SCAN+U (U = 3 eV on Cu)", "starting_structure": "a guess, made by putting other elements into another crystal's structure, with its cell estimated from like compounds, by learned potentials and a fit to DFT's volumes"}, "ground_state": {"method": "r²SCAN+U", "program": "dft", "energy_above_hull_meV_per_atom": 23}, "notes_on_the_results": {"notes": ["By their coarse meshes of k-points, the list's energies can be several meV off.", "Spins are opposed in half of the Am–Cu pairs at 3.25 Å and in all of the Am–Am pairs at 3.98 Å. The spins form alternating (110) layers, 2.8 Å apart. The pairs that O bridges at over 140° are Cu–O–Cu at 3.98 Å (171°), all opposed.", "This is the lowest state found from 12 collinear starts. The list's distances and energies, per Cu or Am atom, are from rougher runs with fewer k-points, on the structure relaxed from parallel spins. With the two compared states relaxed and with the full k-points, this state lies 53 meV per Cu or Am atom below the state that parallel spins led to. Some spins of a parallel start turned over by themselves, so there is no relaxed parallel state to compare with. One of the rougher runs did end with its spins parallel (0.3 μB on Cu), at +37 on the list's scale. The list leaves out further states, from −29 up.", "The electrons with a U may settle in several states, and this is the lowest that a search found in this cell.", "The crystal comes out as a metal with its U, which suits insulators: a U favours moments, and an order of charges or orbitals that would open a gap can be missed.", "Spin–orbit coupling takes the ground state's density of states at the Fermi level from 0.11 to 0.20 per eV per atom."]}}